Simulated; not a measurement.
{"formula": "VF4", "space_group": "C2/m", "property": "orbital make-up of the electronic states", "method": {"name": "r²SCAN+U+rVV10 (U = 1 eV on V), with Löwdin's projections of the states", "program": "our DFT code", "known_error": "In our tests on eleven compounds of Cr to Ni, VASP's U, which acts on other orbitals than our DFT code's, gave the d states 1 to 9 points more of the valence edge, in one made the lowest empty state another band's, and moved the d states' centre up by up to 0.4 eV and the anion's p down by up to 0.6 in the five where those were compared, while another choice of orbitals often changes a share by 10 to 60% of itself."}, "notes": ["Our DFT code projects the states on free atoms' orbitals, made orthogonal by Löwdin's method, and our own script averages over energy, so counts and shares are approximate.", "A shell's centre is the mean energy of the middle 80% of its filled states, over all its element's atoms, and its marks are the means around their 10% and 90% points. Its count includes its share of the bonds, so a formally empty shell has one too.", "What a shell has below the lowest energy that is counted, as in the 2s bands of N, O and F, is left out, so its count can be short.", "Energies are from the valence-band top, and states are counted down to −12 eV. A shell may have gaps between its marks, so its centre is a mean and needn't be a level. Weight in a distant band can pull a mark far out, and the centre too.", "The U lowers the filled states of the shell that it acts on and raises the empty ones, so these figures depend on its size.", "The shares of the highest filled and the lowest empty state are means over any states that are degenerate with them. Those within 0.3 eV can differ, since a flatter band nearby can outweigh that state.", "The rest of the states lies in shells that aren't named, such as most elements' outer s, or in no orbital, as between the atoms. Most metals' empty p shells aren't projected on, so their neighbours' counts and shares take in part of that weight.", "The remaining notes are on the crystal's structure and ground state.", "In our tests on five chlorides and bromides, the gap in r²SCAN with a U was up to 1.5 eV too narrow. We have tested no fluoride, whose gap may be several eV too narrow.", "r²SCAN+U+rVV10 can choose the wrong magnetic order, or give one to a crystal that really has none.", "A U can give moments to a compound with one d electron that really has none, as it does the metal SrVO₃, and VO₂, whose ions really pair."], "caution": "The crystal's structure or ground state is in some doubt; see the notes after the results.", "values": {"filled_shells": {"V 3d": {"electrons_per_atom": 2.7, "centre_eV": -3.47, "lower_mark_eV": -5.5, "upper_mark_eV": -0.1}, "F 2p": {"electrons_per_atom": 5.5, "centre_eV": -3.6, "lower_mark_eV": -5.3, "upper_mark_eV": -2.2}}, "shares_within_0.3_eV_of_the_valence_band_top_percent": {"V 3d": 78, "F 2p": 20, "the rest": 2}, "shares_within_0.3_eV_of_the_conduction_band_bottom_percent": {"V 3d": 76, "F 2p": 22, "the rest": 2}, "shares_of_the_highest_filled_state_percent": {"V 3d": 74, "F 2p": 23, "the rest": 2}, "shares_of_the_lowest_empty_state_percent": {"V 3d": 76, "F 2p": 22, "the rest": 2}, "other_spins_edge_below_the_valence_band_top_eV": 2.02, "other_spins_edge_above_the_conduction_band_bottom_eV": 0.72, "top_and_bottom_have_opposite_spins": false}, "structure": {"cell": {"a": 9.806, "b": 3.018, "c": 4.617, "beta": 116.52}, "sites": [["V", "2a", 0, 0, 0], ["F", "4i", 0.1173, 0, 0.4125], ["F", "4i", 0.3882, 0, 0.051]], "relaxed_in": "r²SCAN+U+rVV10 (U = 1 eV on V)", "starting_structure": "a calculated one from the Materials Project"}, "ground_state": {"method": "r²SCAN+U+rVV10", "program": "our DFT code", "energy_above_hull_meV_per_atom": 52, "magnetic_order": "ferromagnetic", "kind_of_order_is_decided_in_this_method": false}, "notes_on_the_results": {"notes": ["The remaining notes are on the crystal's structure and ground state.", "The crystal's relaxation began in space group Pc with 10 atoms in the primitive cell, and ended within 0.03 Å of the higher symmetry of space group C2/m.", "The crystal lies 52 meV per atom above another structure of this formula, a measured one (COD 1539645) in space group P2_1/c.", "The magnetic order is undecided, since the lowest states are too close to rank with confidence.", "The electrons with a U may settle in several states, and this is the lowest that a search found in this cell."]}, "run_times": {"this_property": ["Our DFT code, r²SCAN+U+rVV10 single point with density of states (10 atoms, 144 k-points, 1,512-point k-mesh for the density of states, spin-polarised): 36 s on 16 vCPUs (Intel Xeon)."]}}